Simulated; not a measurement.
{"formula": "Pa2OBr8", "space_group": "Immm", "property": "refractive index and optical absorption", "method": {"name": "r²SCAN+rVV10 by independent particles, moved to HSE06's gap, without excitons, local fields, phonons or spin–orbit coupling", "program": "dft", "known_error": "In our tests on 54 crystals with direct gaps over 1.2 eV, it missed the refractive index measured below the gap by 3% on average, while Abbe numbers were about a quarter too high, and absorption near the edge was often only half the measured."}, "notes": ["The onsets share the error of HSE06's gap. In our three tests on gaps that end in an empty f level, HSE06 without spin–orbit coupling lay 0 to 1.1 eV above the measured optical gap.", "Coordinates of k are in the reciprocal axes of the conventional cell.", "The remaining notes are on the crystal's structure and ground state.", "Few compounds of Pa have been made, so a missing competing phase is likelier than usual.", "Where empty 5f levels set the gap, that in r²SCAN+rVV10 can be far narrower than a hybrid functional's, and we haven't tested it against measurement.", "With spin–orbit coupling a gap in r²SCAN+rVV10 is usually too narrow, so it needn't be nearer the real one than the gap without."], "caution": "Some of these results are doubtful; see the notes after them.", "structure": {"cell": {"a": 5.705, "b": 10.608, "c": 13.485}, "sites": [["Pa", "4i", 0, 0, 0.1528], ["O", "2a", 0, 0, 0], ["Br", "4i", 0, 0, 0.3502], ["Br", "4j", 0.5, 0, 0.143], ["Br", "8l", 0, 0.2505, 0.1446]], "relaxed_in": "r²SCAN+rVV10", "starting_structure": "a calculated one from the Alexandria database"}, "values": {"refractive_index_at_long_wavelengths": 1.92, "electronic_permittivity": 3.69, "refractive_index_at_589_nm": 2.01, "refractive_index_at_589_nm_by_polarisation": {"along a": 1.94, "along b": 2.11, "along c": 1.97}, "birefringence_at_long_wavelengths": 0.147, "birefringence_at_589_nm": 0.175, "abbe_number": 13, "onset_of_direct_absorption_at_1_per_μm_eV": 3.29, "onset_above_band_gap_eV": 0.06, "onset_of_direct_absorption_at_10_per_μm_eV": 3.54, "direct_absorption_at_589_nm_per_μm": 0, "efficiency_of_an_ideal_solar_cell_0.5_μm_thick_by_direct_absorption_percent": 2.3}, "ground_state": {"method": "r²SCAN+rVV10", "program": "dft", "energy_above_hull_meV_per_atom": 78, "magnetic_order": "none"}, "notes_on_the_results": {"notes": ["Every transition is moved up by 1.03 eV, which makes the least direct gap 3.24 eV, as in HSE06. That is also its band gap, to within 0.02 eV.", "The transition across r²SCAN+rVV10's least direct gap, at a point near k = (0.44, 0, 0), is forbidden or nearly so: its Kane energy 2|p|²/m is under 0.01 eV. No transition at that point up to 3.0 eV higher has a mean Kane energy of 1 eV.", "Some polarisation reaches 1 per μm at 3.27 eV, and at 3.37 eV all of them do, a spread of 0.11 eV. By axis, it is first reached at 3.27 eV along a, 3.37 eV along b and 3.36 eV along c.", "Up to 10 eV, the mean ε₂, smoothed by 0.1 eV, has peaks of 2.7 at 3.8 eV, 3.0 at 4.4 eV, 4.7 at 6.4 eV and 3.5 at 8.3 eV.", "Local fields would lower the index and the absorption most for light polarised perpendicular to its chains. If p, d or f levels of Pa form a band edge, spin–orbit coupling mixes them, which can brighten a weak or forbidden transition, though not one that parity forbids, and can shrink the spread between polarisations. r²SCAN+rVV10 misplaces the f levels of Pa, so the transitions from or to them are unreliable.", "Spin–orbit coupling, which is left out, narrows the least direct gap by 0.25 eV, and may move the onsets by as much.", "The remaining notes are on the crystal's structure and ground state.", "The crystal's relaxation moved far from the starting structure."]}, "run_times": {"this_property": ["HSE06 single point with band energies (11 atoms, 32 k-points, bands at 2 k-points): 1.9 min on 16 vCPUs (Intel Xeon).", "r²SCAN+rVV10 single point with independent-particle optics (11 atoms, 45 k-points, 137 bands, k·p interpolation between the k-points): 73 s on 4 vCPUs (AMD EPYC).", "r²SCAN+rVV10 single point with independent-particle optics (11 atoms, 45 k-points, 1 k-point for the optics, 48 empty bands): 35 s on 4 vCPUs (AMD EPYC).", "Together these used 38 vCPU-minutes."]}}